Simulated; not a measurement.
{"formula": "Ta2Co12P7", "space_group": "P-6", "property": "magnetic moments under pressure", "method": {"name": "r²SCAN, from cells of slightly less and more volume with the shape and atoms relaxed, at 0 K", "program": "dft", "known_error": "In our tests of r²SCAN on three strongly magnetic metals, the net moment's fall with pressure was within 12% of the measured one in two of them, but three times too small in YFe₂, and in 29 crystals whose d ln m/d ln V was 1 or more, another meta-GGA found no magnetic order in half, and typically differed by a factor of two in the rest."}, "notes": ["The values leave out spin–orbit coupling.", "The remaining notes are on the crystal's structure and ground state.", "r²SCAN can give a metal moments that are too large, or that the real one lacks, and can choose the wrong order."], "structure": {"cell": {"a": 8.802, "c": 3.486}, "sites": [["Ta", "1a", 0, 0, 0], ["Ta", "1d", "1/3", "2/3", 0.5], ["Co", "3j", 0.1041, 0.4, 0], ["Co", "3j", 0.3892, 0.2125, 0], ["Co", "3k", 0.0535, 0.7739, 0.5], ["Co", "3k", 0.5347, 0.1005, 0.5], ["P", "1e", "2/3", "1/3", 0], ["P", "3j", 0.0804, 0.6287, 0], ["P", "3k", 0.2556, 0.0434, 0.5]], "relaxed_in": "r²SCAN", "starting_structure": "a guess, made by putting other elements into another crystal's structure, and relaxing or resizing it with learned potentials"}, "values": {"log_moment_slope_with_log_volume": 0.67, "hydrostatic_bulk_modulus_GPa": 247}, "ground_state": {"method": "r²SCAN", "program": "dft", "energy_above_hull_meV_per_atom": 0, "magnetic_order": "ferromagnetic"}, "notes_on_the_results": {"notes": ["With 2% less and more volume (steps of 0.02 in ln V), and the shape and atoms relaxed, in the same magnetic order, the pressure changes by +5.19 and −4.71 GPa, which is a bulk modulus of 247 GPa. Each 1% of volume changes a by 0.31% and c by 0.38%.", "The integral of the spin density's size, which is 0.54 μB per atom, changes by −1.29% when squeezed and by +1.39% when stretched, so d ln m/d ln V is 0.67. The net moment changes by −0.069 and +0.080 μB per formula unit."]}, "run_times": {"this_property": ["r²SCAN relaxation in a fixed cell, 5 runs (21 atoms, 504 k-points, spin-polarised): from 62 s (4 steps) to 6.0 min (2 steps) on 16 vCPUs, summing to 12 min."]}}